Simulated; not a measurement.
{"material": "amorphous Si₅₀Li₃₂Al₁₈ oxide", "family": "silicate glasses and oxynitrides", "design": {"base": "Si", "second": "Al", "second_percent": 18, "third": "Li", "third_percent": 32, "fourth": null, "fourth_percent": 0, "nitrogen": 0}, "nominal_atomic_percent": {"Al": 7.41, "Li": 13.17, "O": 58.85, "Si": 20.58}, "method": "One cell of this glass, which learned potentials quenched from the melt and DFT then relaxed. One cell's values scatter about the glass's. Springs kept the hot anions from pairing. So fast a quench leaves more disorder than a real glass has, and the composition may really crystallise or unmix. VASP then calculated the cells in r²SCAN+rVV10 at one k-point, without spin. A cell counts as relaxed if no force is over 0.15 eV/Å. A learned potential proposes how the ions follow a strain or a field, and directions in which it slides are pinned. That can leave one cell's modulus a fifth too high. The moduli are Voigt's averages, an upper bound. Neighbours are counted within 1.32 times the cation's usual distance to its three nearest anions, and their means are over the cations. The mean bond length averages each kind of bond's median. The formation energy is from the elements' crystals and molecules, whose runs had their own cutoff and k-meshes, with no correction. The electrons' responses are plain r²SCAN's. The spectrum is of independent electrons on a finer mesh, with the empty bands raised by HSE06's shift. Tauc's line is fitted where α is 30,000 to 200,000 per cm, and no gap is given where it ends well below the cells' lowest transitions. The index is at 633 nm, from ε∞ in a finite field, with that spectrum's dispersion.", "check_against_measurements": {"summary": "Against measurements on dense films and bulk glasses of oxides and oxynitrides, this method's mean error, and its root-mean-square error in a change, were: density 1% low and 5% (45 cases); Young's modulus 18% low and 21% (29 cases); index 1% high and 3% (34 cases); dielectric constant κ 3% low and 37% (76 cases); Tauc gap 13% low and 23% (31 cases, and 1 with no value). Over amorphous materials of all sorts, they were 1% high and 2% for 50 bond lengths, and 1% high and 13% for 53 coordination numbers. No formation energy or thermal conductivity was compared.", "properties": {"density": {"bar": "met", "least_change_taken_as_resolved": "12%"}, "Young's modulus": {"bar": "missed, with an error in a change of 21% (23% among films), against a bar of 11% and 64% for predicting no change", "least_change_taken_as_resolved": "26%"}, "refractive index": {"bar": "missed, with an error in a change of 4.1% among films, against a bar of 3.5% and 19% for predicting no change", "least_change_taken_as_resolved": "7%"}, "dielectric constant κ": {"bar": "missed, with an error in a change of 37% (45% among films), against a bar of 15% and 90% for predicting no change", "least_change_taken_as_resolved": "57%"}, "Tauc gap": {"bar": "missed, with an error in a change of 23%, against a bar of 9% and 39% for predicting no change", "least_change_taken_as_resolved": "26%"}, "mean bond length": {"bar": "missed, with an error in a change of 2.7% among films, against a bar of 2% and 22% for predicting no change", "least_change_taken_as_resolved": "4%"}, "mean coordination number": {"bar": "missed, with an error in a change of 13% (15% among films), against a bar of 10% and 69% for predicting no change", "least_change_taken_as_resolved": "17%"}}}, "atoms_in_the_cell": {"Al": 7, "Li": 13, "O": 59, "Si": 21}, "density_g_per_cm3": 2.382, "youngs_modulus_gpa": 72.144, "mean_coordination": 4.0, "mean_bond_length_angstrom": 1.782, "formation_energy_ev_per_atom": -2.909, "static_dielectric_constant": 5.876, "refractive_index": 1.528, "tauc_gap_ev": 6.808, "bulk_modulus_gpa": 44.035, "shear_modulus_gpa": 29.4, "electronic_dielectric_constant": 2.307, "hse06_gap_between_levels_at_gamma_ev": 6.274, "failures": [], "structure_from_the_learned_potential": {"cubic_cell_side_angstrom": 10.819, "positions_angstrom": {"Al": [[8.566, 0.003, 10.069], [0.862, 5.067, 10.186], [1.014, 1.978, 9.432], [7.19, 8.22, 9.343], [2.291, 5.812, 1.719], [0.901, 8.464, 5.691], [5.076, 9.889, 3.514]], "Li": [[2.184, 4.099, 8.179], [6.303, 1.29, 9.03], [6.896, 3.63, 6.853], [4.029, 8.505, 7.445], [7.529, 9.605, 7.222], [10.311, 8.872, 9.115], [10.663, 0.678, 4.12], [5.268, 3.85, 10.162], [3.474, 7.893, 2.472], [0.655, 2.786, 1.64], [6.537, 5.28, 8.926], [6.497, 1.603, 1.291], [6.006, 6.66, 0.72]], "O": [[1.146, 9.946, 1.836], [1.801, 0.488, 6.528], [3.42, 10.27, 8.308], [4.538, 1.348, 3.794], [0.619, 3.626, 9.268], [8.86, 3.087, 7.518], [0.417, 3.413, 6.338], [4.229, 10.121, 10.798], [4.281, 6.315, 4.461], [3.086, 2.9, 2.33], [10.098, 1.049, 6.082], [1.527, 6.797, 2.975], [8.732, 1.685, 9.737], [3.325, 9.592, 3.342], [2.931, 7.098, 0.656], [2.587, 2.969, 4.909], [5.402, 8.171, 3.069], [5.782, 10.51, 2.023], [7.87, 6.643, 9.406], [6.317, 8.118, 7.82], [6.778, 5.424, 7.13], [0.645, 4.678, 4.083], [8.918, 3.073, 4.947], [6.819, 0.229, 10.621], [6.853, 6.02, 3.193], [7.251, 1.916, 3.177], [2.373, 5.618, 9.379], [0.134, 0.735, 8.537], [1.038, 1.315, 0.253], [2.618, 1.999, 8.588], [9.98, 1.838, 2.838], [5.745, 10.335, 5.098], [8.403, 9.429, 8.997], [2.569, 7.911, 5.959], [6.467, 7.399, 5.377], [4.275, 1.206, 6.649], [8.512, 4.053, 2.548], [6.64, 0.347, 7.485], [9.974, 10.207, 0.114], [3.559, 8.021, 9.236], [0.796, 9.633, 4.383], [0.088, 7.016, 5.239], [6.308, 8.511, 0.043], [5.374, 3.117, 0.982], [1.866, 0.938, 3.532], [5.315, 3.724, 3.556], [6.297, 2.148, 5.57], [2.382, 5.214, 6.093], [9.608, 6.355, 3.124], [10.405, 6.301, 10.165], [8.149, 6.097, 0.986], [4.46, 6.619, 6.993], [3.955, 5.28, 1.983], [0.088, 9.372, 7.006], [1.197, 4.672, 1.03], [8.762, 4.276, 9.994], [6.656, 3.196, 8.913], [1.623, 9.689, 10.155], [4.97, 5.84, 10.044]], "Si": [[8.297, 5.639, 2.535], [0.69, 10.554, 0.418], [0.247, 6.276, 3.833], [8.757, 2.676, 3.352], [5.903, 2.309, 4.013], [8.263, 3.046, 9.073], [3.173, 9.514, 9.739], [3.017, 0.843, 7.544], [1.834, 10.137, 3.271], [3.027, 2.029, 3.672], [5.764, 6.929, 4.004], [1.489, 4.084, 5.314], [4.483, 3.789, 2.104], [0.293, 0.162, 7.063], [5.764, 0.688, 6.227], [9.772, 2.674, 6.259], [3.363, 6.508, 5.806], [5.789, 9.984, 0.506], [8.882, 5.847, 10.347], [3.525, 6.562, 10.04], [6.111, 6.808, 6.857]]}}, "structure_relaxed_by_dft": {"cubic_cell_side_angstrom": 10.811, "positions_angstrom": {"Al": [[8.558, 0.007, 10.064], [0.867, 5.063, 10.184], [1.014, 1.983, 9.433], [7.187, 8.228, 9.33], [2.286, 5.82, 1.729], [0.893, 8.449, 5.704], [5.071, 9.888, 3.516]], "Li": [[2.17, 4.099, 8.16], [6.272, 1.286, 9.028], [6.883, 3.612, 6.855], [4.028, 8.51, 7.425], [7.553, 9.6, 7.208], [10.313, 8.872, 9.071], [10.61, 0.633, 4.111], [5.244, 3.847, 10.139], [3.496, 7.927, 2.407], [0.67, 2.781, 1.64], [6.545, 5.277, 8.935], [6.521, 1.621, 1.275], [6.024, 6.66, 0.737]], "O": [[1.138, 9.933, 1.845], [1.801, 0.493, 6.519], [3.415, 10.268, 8.304], [4.536, 1.337, 3.785], [0.607, 3.627, 9.267], [8.853, 3.072, 7.514], [0.419, 3.398, 6.332], [4.22, 10.107, 10.801], [4.262, 6.306, 4.46], [3.093, 2.893, 2.321], [10.08, 1.036, 6.072], [1.51, 6.803, 2.976], [8.732, 1.692, 9.755], [3.323, 9.587, 3.347], [2.932, 7.099, 0.657], [2.601, 2.973, 4.901], [5.391, 8.167, 3.058], [5.782, 10.505, 2.028], [7.876, 6.659, 9.392], [6.318, 8.117, 7.806], [6.789, 5.417, 7.125], [0.648, 4.67, 4.078], [8.914, 3.076, 4.936], [6.811, 0.232, 10.609], [6.832, 6.013, 3.171], [7.252, 1.906, 3.174], [2.38, 5.604, 9.376], [0.135, 0.747, 8.531], [1.046, 1.309, 0.254], [2.613, 2.01, 8.577], [9.978, 1.835, 2.825], [5.739, 10.318, 5.103], [8.401, 9.437, 8.979], [2.563, 7.907, 5.976], [6.454, 7.382, 5.363], [4.281, 1.208, 6.645], [8.494, 4.047, 2.534], [6.65, 0.347, 7.488], [9.958, 10.203, 0.122], [3.556, 8.012, 9.223], [0.793, 9.62, 4.398], [0.083, 7.0, 5.254], [6.307, 8.509, 0.04], [5.387, 3.129, 0.983], [1.858, 0.937, 3.533], [5.315, 3.72, 3.561], [6.3, 2.139, 5.565], [2.374, 5.207, 6.105], [9.587, 6.343, 3.135], [10.411, 6.302, 10.164], [8.147, 6.101, 0.98], [4.463, 6.606, 6.992], [3.949, 5.285, 1.996], [0.092, 9.363, 7.021], [1.202, 4.674, 1.035], [8.74, 4.287, 9.979], [6.645, 3.186, 8.899], [1.616, 9.673, 10.152], [4.981, 5.841, 10.046]], "Si": [[8.282, 5.634, 2.527], [0.686, 10.541, 0.423], [0.237, 6.269, 3.841], [8.752, 2.673, 3.341], [5.9, 2.297, 4.007], [8.256, 3.042, 9.069], [3.168, 9.504, 9.732], [3.017, 0.85, 7.536], [1.827, 10.126, 3.28], [3.025, 2.022, 3.666], [5.743, 6.918, 3.99], [1.492, 4.075, 5.312], [4.486, 3.795, 2.106], [0.293, 0.163, 7.058], [5.77, 0.682, 6.227], [9.762, 2.666, 6.25], [3.356, 6.501, 5.812], [5.783, 9.98, 0.511], [8.882, 5.857, 10.333], [3.53, 6.556, 10.033], [6.113, 6.8, 6.849]]}}, "run_times": ["melt and quench on the learned potential PET-MAD-S 1.6 (with VASP's single points, to correct its pressure), 6 runs (97 to 104 atoms): 5,881 to 8,848 s each on 4 vCPUs (AMD EPYC).", "r²SCAN+rVV10 relaxation in VASP, 6 runs (97 to 104 atoms): 221 to 488 s each on 16 vCPUs (AMD EPYC, Intel Xeon).", "r²SCAN response to a field in VASP, 4 runs (97 to 104 atoms): 452 to 1,067 s each on 16 vCPUs (AMD EPYC, Intel Xeon).", "r²SCAN+rVV10 force constants in VASP, 4 runs (97 to 104 atoms): 366 to 718 s each on 16 vCPUs (AMD EPYC, Intel Xeon).", "r²SCAN+rVV10 elastic constants in VASP, 6 runs (97 to 104 atoms): 483 to 1,088 s each on 16 vCPUs (AMD EPYC, Intel Xeon).", "HSE06 levels in VASP, 4 runs (97 to 104 atoms): 100 to 178 s each on 16 vCPUs (AMD EPYC).", "r²SCAN optical spectrum in VASP, 4 runs (97 to 104 atoms): 344 to 556 s each on 16 vCPUs (AMD EPYC).", "r²SCAN response to a field in VASP (again, by damped steps, as the Born charges had missed their sum rule) (100 atoms): 1,380 s on 16 vCPUs (AMD EPYC)."]}